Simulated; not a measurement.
{"property": "migration barrier of a dopant or an impurity", "host": "GeO2", "host_structure": "rutile", "guest": "F", "defect": "interstitial F", "charge": -1, "unpaired_electrons": 0, "choice_of_charge": "A rough first look in r²SCAN tried the charges +1 and −1. This one was taken as the lowest of those over part of the gap. It needn't be the stable one at a given Fermi level.", "definition": "The highest point of the lowest path that was found on which the guest can travel without end in at least one direction, counted from the defect's lowest form (a form is a relaxed local minimum), at a fixed charge and spin. As for diffusion in equilibrium, the path needn't pass through that form, though a guest that starts there has to get out of it first. The guest may take a host atom's site while that atom stays beside it (within 3.3 Å for the lowest form, unless the path has a lower one, and about 4.7 Å on the way, or 0.3 Å more in the larger cell). It leaves out the energy to form the defect, and any trapping at others.", "method": "Plane-wave PAW DFT in our DFT code, on the host's r²SCAN lattice, with the supercell fixed and all atoms free. Forms were relaxed from many starts and joined by climbing-image elastic bands, in r²SCAN at 420 eV, in 96 sites with one mean-value k-point. The search then went on from its low forms and hops in 288 sites with one mean-value k-point. In all it took 54 relaxations and 43 bands in r²SCAN. r²SCAN's barrier is from single points on the deciding structures, at 520 eV with 2×2×2 k-points. HSE06's adds to each of those the change from r²SCAN to HSE06 in the 96-site cell, where both relaxed the forms and the bands. HSE06 had no search of its own. The barrier has no spin polarisation. Single points at 420 eV, with the searches' k-points, then tested the lowest form and the highest saddle against r²SCAN's triplet and, if that lay under 2.5 eV above, against a start with opposite spins. Warnings about magnetism can come from those. A charged cell has a uniform background, and no correction, which would nearly cancel in a barrier. There is no zero-point, thermal, spin–orbit or added dispersion term.", "known_errors": "Against measured barriers of interstitials, r²SCAN missed 13 in covalent semiconductors, mostly silicon, by 0.11 eV on average (at worst 0.75 too low); 5 of H, Li and He in TiO₂, SnO₂ and In₂O₃ by 0.42 eV on average (at worst 1.15 too low); and 10 loosely measured ones, most in nitrides, by 0.43 eV on average (at worst 1.15 too low). HSE06 did about as well. None was of a halogen or in HfO₂, ZrO₂ or Al₂O₃, and a measured barrier can include trapping or be along a harder direction. The search can miss a lower form or path. A second one, with other random starts and twice the effort, moved 3 of 97 barriers by over 0.1 eV. VASP, on the same structures, came within 0.02 eV of 18 r²SCAN barriers of closed-shell defects in hosts with a gap, on average, and 0.11 at worst.", "migration_barrier_eV": {"r2SCAN": 0.1, "HSE06": 0.07}, "r2SCAN_barrier_is_for_travel": "along [0 0 1]", "directions": {"about": "These are r²SCAN's as relaxed, and those by extent count from form A. Directions and planes are in the conventional cell, and stand for their equivalents, which together may span more dimensions than one path does. All but the lowest had a lighter search, and so are upper bounds.", "r2SCAN_barriers_by_extent_of_travel_eV": {"along [0 0 1]": 0.1, "in all three dimensions": 1.5}}, "path": {"about": "Structures and energies here are r²SCAN's as relaxed, before the final single points, and energies count from form A. A letter stands for all of a form's copies by symmetry, and a hop may be taken either way. Up to five of the lowest forms are listed, with those on the path. Other atoms than those named may lie well off their sites.", "forms": {"A": {"r2SCAN_energy_eV": 0.0, "is": "F between the sites. Nearest to the guest are 1 Ge at 1.88 Å, 4 O at 2.11 to 2.25 Å and 1 Ge at 2.27 Å."}}, "hops": [{"hop": 1, "between": ["A", "A"], "largest_moves": "F by 1.2 Å", "r2SCAN_energies_along_it_eV": [0.0, 0.08, 0.1, 0.08, 0.0], "is_the_highest": true}, {"hop": 2, "between": ["A", "A"], "largest_moves": "F by 0.5 Å", "r2SCAN_energies_along_it_eV": [0.0, 0.01, 0.02, 0.01, 0.0]}], "a_sequence_of_hops_that_repeats": [1, 2], "at_the_highest_saddle": "Nearest to the guest are 1 Ge at 1.80 Å and 4 O at 2.09 to 2.20 Å."}, "r2SCAN_as_relaxed_by_sites_in_the_supercell_eV": {"96": 0.12, "288": 0.1, "96, for the larger cell's form and saddle": 0.12}, "structures": {"about": "The cells are the host's r²SCAN ones. The atoms are those within 4.5 Å of the guest, in Å from it, as r²SCAN relaxed them. The saddle needn't lie beside the lowest form.", "space_group": "P4_2/mnm (136)", "conventional_cell_ang": [[4.41, 0.0, 0.0], [0.0, 4.41, 0.0], [0.0, 0.0, 2.87]], "supercell_ang": [[8.821, 8.821, 8.609], [8.821, -8.821, -8.609], [-8.821, 8.821, -8.609]], "lowest_form": ["F 0.00 0.00 0.00", "Ge -0.05 1.80 0.55", "O 1.17 1.41 -1.03", "O -1.83 0.81 0.68", "O 1.52 -1.41 0.64", "O -1.06 -1.79 -0.85", "Ge 2.09 -0.26 -0.84", "O 0.79 1.04 2.05", "Ge -2.30 -0.27 -0.80", "Ge -0.07 -2.49 0.59", "O -1.39 0.55 -2.24", "O -0.92 -1.60 2.01", "O 1.23 -1.12 -2.26", "Ge 2.14 -0.34 2.03", "O -0.92 2.73 -0.85", "Ge -0.02 1.94 -2.30", "O 2.98 0.55 0.61", "Ge -2.35 -0.27 2.04", "Ge -0.11 -2.51 -2.27", "O -3.18 -1.17 0.61", "O -0.90 2.77 2.02", "O 0.76 -3.38 -0.85", "O 1.26 3.28 0.61", "O -1.46 0.57 3.47", "O 3.07 0.49 -2.31", "O 1.28 -1.18 3.47", "Ge -0.08 1.91 3.45", "O -3.71 1.04 -0.86", "O 3.50 -1.64 -0.86", "O 0.80 1.07 -3.74", "O 0.74 -3.40 2.05", "O -3.16 -1.13 -2.27", "O -0.95 -1.65 -3.71", "O -1.43 -3.87 0.61", "Ge -0.10 -2.49 3.46", "Ge 2.14 -0.30 -3.71", "O 1.22 3.40 -2.34", "Ge -2.28 -0.28 -3.69", "O 3.54 -1.64 2.06", "O -3.76 1.02 2.08"], "highest_saddle": ["F 0.00 0.00 0.00", "Ge 0.01 -1.80 0.00", "O 1.94 -0.78 0.00", "O -1.55 1.46 0.00", "O -1.00 -1.17 -1.57", "O -1.00 -1.17 1.57", "O 0.96 1.70 -1.43", "O 0.96 1.70 1.43", "Ge 0.05 2.53 0.00", "Ge -2.15 0.35 -1.44", "Ge -2.15 0.35 1.44", "Ge 2.35 0.31 -1.41", "Ge 2.35 0.31 1.41", "O -3.00 -0.50 0.00", "O 0.90 -2.69 -1.43", "O 0.90 -2.69 1.43", "O 1.43 -0.52 -2.85", "O 1.43 -0.52 2.85", "O -1.27 1.20 -2.87", "O -1.27 1.20 2.87", "O 3.19 1.25 0.00", "Ge 0.05 -1.87 -2.88", "Ge 0.05 -1.87 2.88", "O -1.28 -3.24 0.00", "O -0.75 3.43 -1.45", "O -0.75 3.43 1.45", "Ge 0.10 2.54 -2.86", "Ge 0.10 2.54 2.86", "O 1.44 3.90 0.00", "O 3.77 -0.98 -1.49", "O 3.77 -0.98 1.49", "O -3.54 1.68 -1.46", "O -3.54 1.68 1.46", "O -3.05 -0.47 -2.90", "O -3.05 -0.47 2.90", "O 3.15 1.19 -2.87", "O 3.15 1.19 2.87"]}, "warnings_in_any_run_including_those_set_aside": {"cutoff_below_recommended": "The cutoff of 420 eV is below the recommended 500 eV.", "lost_moment": "An atom or the cell lost its initial magnetic moment."}, "run_times": ["a first look at one charge, with several r²SCAN relaxations side by side, in our DFT code (97 atoms): 221 s on 16 vCPUs (AMD EPYC).", "a stretch of the search, which is many r²SCAN relaxations and elastic bands, in our DFT code, 2 runs (97 to 289 atoms): 3,648 to 3,656 s each on 16 vCPUs (AMD EPYC).", "r²SCAN single point, in our DFT code, 2 runs (97 atoms): 21 to 30 s each on 16 vCPUs (AMD EPYC).", "r²SCAN single point, at the higher cutoff and on the finer mesh, in our DFT code, 3 runs (289 atoms): 314 to 390 s each on 16 vCPUs (AMD EPYC).", "relaxations in r²SCAN and then in HSE06, in our DFT code (97 atoms): 90 s on 16 vCPUs (AMD EPYC).", "elastic bands in r²SCAN and then in HSE06, with their ends' relaxations, in our DFT code, 2 runs (97 atoms): 288 to 303 s each on 16 vCPUs (AMD EPYC).", "HSE06 single point, in our DFT code (97 atoms): 49 s on 16 vCPUs (AMD EPYC).", "r²SCAN single points that test a closed shell against spin-polarised states, in our DFT code, 3 runs (97 to 289 atoms): 53 to 457 s each on 16 vCPUs (AMD EPYC)."]}